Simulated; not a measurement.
{"formula": "LaMoN3", "space_group": "R3c", "property": "Seebeck coefficient against doping and temperature", "of": {"carriers": "electrons"}, "method": {"name": "Boltzmann equation at a constant relaxation time, on HSE06's bands with spin–orbit coupling, as our own script fitted them to its levels and r²SCAN's", "program": "The DFT code and BoltzTraP2 26.3.1", "known_error": "In our only tests with gaps over 1 eV in r²SCAN, on three oxides and TiCoSb, whose gaps reach 2.2 eV, it fell short of all 14 measured coefficients, typically by a third."}, "notes": ["BoltzTraP2 interpolated the bands from 486 k-points that symmetry leaves distinct, and misses further points near the edges by about 2 meV.", "Each mass is that of one parabolic band with as many electrons and the same conductivity or Seebeck coefficient.", "The values without an axis are for grains of all orientations side by side.", "While one sign of carrier conducts, the coefficient depends on how the relaxation time changes with energy, and not on its length. The second set of values has scattering in proportion to the density of states, which in doped crystals missed measurements by more, nearly always falling short, and sometimes had the wrong sign.", "Doping only moves the Fermi level in the static crystal's bands, which is crude at 10²¹ per cm³. Phonon drag and polarons are left out, and whether the crystal can be so doped or so heated isn't calculated.", "The remaining notes are on the crystal's structure and ground state.", "The gap in r²SCAN is typically 20 to 30% too narrow, by our tests."], "caution": "Some of these results are doubtful; see the notes after them.", "values": {"net_doping_per_cm3": [1e+18, 1e+19, 1e+20, 1e+21], "seebeck_coefficient_microvolt_per_K": {"300 K": [-618, -421, -231, -81], "600 K": [-719, -521, -325, -150], "900 K": [-776, -578, -381, -194]}, "seebeck_coefficient_with_scattering_by_density_of_states_microvolt_per_K": {"300 K": [-544, -348, -167, -22], "600 K": [-645, -448, -253, -86], "900 K": [-709, -510, -314, -137]}, "seebeck_coefficient_by_axis_microvolt_per_K": {"a": {"300 K": [-621, -424, -233, -79], "600 K": [-718, -520, -324, -149], "900 K": [-775, -577, -380, -193]}, "c": {"300 K": [-613, -416, -228, -85], "600 K": [-720, -521, -326, -152], "900 K": [-778, -580, -383, -196]}}, "conductivity_over_relaxation_time_1e18_per_ohm_m_s": {"300 K": [0.04, 0.4, 3.9, 33], "600 K": [0.033, 0.33, 3.3, 29], "900 K": [0.028, 0.28, 2.8, 26]}, "conductivity_over_relaxation_time_by_axis_1e18_per_ohm_m_s": {"a": {"300 K": [0.037, 0.37, 3.7, 31], "600 K": [0.032, 0.31, 3.1, 27], "900 K": [0.027, 0.27, 2.6, 24]}, "c": {"300 K": [0.045, 0.45, 4.4, 36], "600 K": [0.037, 0.37, 3.7, 32], "900 K": [0.032, 0.32, 3.1, 29]}}, "undoped_seebeck_coefficient_microvolt_per_K": {"900 K": -213}, "undoped_seebeck_coefficient_with_scattering_by_density_of_states_microvolt_per_K": {"900 K": -154}, "undoped_seebeck_coefficient_by_axis_microvolt_per_K": {"a": {"900 K": -198}, "c": {"900 K": -239}}, "undoped_conductivity_over_relaxation_time_1e18_per_ohm_m_s": {"900 K": 0.00014}, "undoped_conductivity_over_relaxation_time_by_axis_1e18_per_ohm_m_s": {"a": {"900 K": 0.00014}, "c": {"900 K": 0.00016}}, "undoped_carriers_of_each_sign_per_cm3": {"900 K": 3000000000000000.0}, "fermi_level_above_the_conduction_band_bottom_eV": {"300 K": [-0.12, -0.06, 0.01, 0.12], "600 K": [-0.3, -0.18, -0.06, 0.09], "900 K": [-0.51, -0.33, -0.15, 0.05]}, "conductivity_mass_in_electron_masses": {"300 K": [0.71, 0.71, 0.72, 0.86], "600 K": [0.84, 0.84, 0.86, 0.98], "900 K": [1.0, 1.0, 1.0, 1.1]}, "seebeck_mass_in_electron_masses": {"300 K": [2.6, 2.6, 2.7, 2.8], "600 K": [2.9, 2.9, 2.9, 3.1], "900 K": [3.0, 3.0, 3.0, 3.0]}, "highest_power_factor_over_relaxation_time_1e10_W_per_m_K2_s": {"300 K": 26, "600 K": 65, "900 K": 97}, "doping_at_that_power_factor_per_cm3": {"300 K": 3e+20, "600 K": 1e+21, "900 K": 1e+21}, "seebeck_coefficient_at_that_power_factor_microvolt_per_K": {"300 K": -146, "600 K": -150, "900 K": -194}, "gap_of_these_bands_eV": 1.91}, "structure": {"cell": {"a": 5.694, "c": 14.031}, "sites": [["La", "6a", 0, 0, 0], ["Mo", "6a", 0, 0, 0.247], ["N", "18b", 0.1147, 0.335, 0.3561]], "relaxed_in": "r²SCAN", "starting_structure": "a calculated one from the Materials Project"}, "ground_state": {"method": "r²SCAN", "program": "dft", "energy_above_hull_meV_per_atom": 0, "magnetic_order": "none"}, "notes_on_the_results": {"notes": ["The bands are r²SCAN's, corrected by a fit to HSE06's own levels at 54 k-points. Near the edges the fit misses a point that is left out of it by about 3 meV, on average.", "The bands have a gap of 1.91 eV, against a gap of 1.37 eV in r²SCAN with spin–orbit coupling. HSE06 places f bands only roughly, so these results would be unreliable if the narrow f bands of La lay near a band edge, which this calculation doesn't tell.", "Within 0.3 eV of their bottom, the conduction bands have minima at a point near k = (0.4, 0, 0.51) (6 valleys, in one spin–orbit branch) and at a point near k = (0.4, 0, 0.51) (6 valleys, in one spin–orbit branch, 0.12 eV higher). Here k is in the reciprocal axes of the conventional cell. Valleys with a barrier of under 15 meV between them count as one. Where the coupling parts the spins, a valley that is named for a point may lie beside it.", "The undoped values hang on the gap, and the coefficient above all on the assumption that electrons and holes have the same relaxation time. At 900 K they hold only for a perfect crystal, since a real one's defects can outnumber so few carriers. At 900 K the coefficient can be tens of μV/K off, since the sums count no state over 18 kT from the Fermi level. At 300 and 600 K the gap is too wide for the sums to give them.", "The highest power factor is sought among the dopings of 10¹⁷ to 10²¹ per cm³ that give the coefficient the carriers' own sign, and leave the Fermi level within 0.5 eV of the gap. At 600 and 900 K it is still rising at one of those limits."]}, "run_times": {"this_property": ["r²SCAN+SOC single point with band energies, 5 runs (10 atoms, 4×4×4 k-mesh): from 20 s (bands at 44 k-points) to 36 s (bands at 133 k-points) on 16 vCPUs (Intel Xeon), summing to 2.4 min.", "r²SCAN+SOC single point with band energies, 3 runs (10 atoms, 4×4×4 k-mesh): from 20 s (bands at 6 k-points) to 28 s (bands at 14 k-points) on 4 vCPUs (Intel Xeon), summing to 70 s.", "Gaussian-process model of a hybrid's correction to the bands, 3 runs: 3 to 5 s each on 4 vCPUs (AMD EPYC), summing to 13 s.", "HSE06+SOC single point with band energies, 2 runs (10 atoms, 3×3×3 k-mesh, light settings): 2.2 min (bands at 20 k-points) and 3.1 min (bands at 28 k-points) on 16 vCPUs (Intel Xeon).", "BoltzTraP2, band interpolation and Boltzmann transport (10 atoms, 16 bands, 486 irreducible k-points): 9 s on 4 vCPUs (AMD EPYC).", "BoltzTraP2, band interpolation and search for valleys (10 atoms, 16 bands, 486 irreducible k-points): 5 s on 4 vCPUs (AMD EPYC).", "Together these used 2.2 vCPU-hours."]}}